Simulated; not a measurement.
{"formula": "SrZn2Sb2", "space_group": "P-3m1", "property": "point defect", "of": {"defect": "interstitial H"}, "method": {"name": "HSE06 supercell at one k-point, with the atoms held where r²SCAN+rVV10 left them after a search in PBEsol, and corrected for its size", "program": "VASP 6.6.1, with our DFT code for the band gap and the permittivities, and pydefect 0.10.1 for the correction", "known_error": "Hydrogen's levels were 0.09 eV from measured ones on average in eight semiconductors; those tests had no host whose gap r²SCAN closes."}, "notes": ["Charges from +1 to −1 were calculated, in a supercell of 50 atoms whose images lie 10.9 Å apart. There, at one mean-value k-point, away from Γ, VASP relaxed ten defect structures with PBEsol, and then, with r²SCAN+rVV10, the best at each charge that the defect held. A relaxation stops, often at its first step in the second functional, once it is predicted to gain under 4 meV more in the first or 8 meV in the second, and that gain is counted. One that runs out of steps may have up to 50 meV left. The size correction (after Kumagai and Oba) uses a static permittivity of 18 to 21 by axis, from our DFT code's perturbation theory with r²SCAN. That functional gives this crystal next to no gap, so the permittivity is a rough one, from a coarse k-mesh that avoids the points of high symmetry.", "Only its likeliest places were calculated, so a lower one may have been missed. Only the nearest neighbours are listed, so longer bonds may be left out."], "caution": "Some of these results are doubtful; see the notes after them.", "structure": {"cell": {"a": 4.486, "c": 7.684}, "sites": [["Sr", "1a", 0, 0, 0], ["Zn", "2d", "1/3", "2/3", 0.3669], ["Sb", "2d", "1/3", "2/3", 0.729]], "relaxed_in": "r²SCAN+rVV10", "starting_structure": "a measured one from the Crystallography Open Database"}, "values": {"host_band_gap_eV": 0.38, "stable_charges": [1, -1], "further_charges_may_be_stable": true, "transition_levels": [{"charges": "+1/-1", "above_valence_band_eV": 0.09, "below_conduction_band_eV": 0.29}]}, "ground_state": {"method": "r²SCAN+rVV10", "program": "our DFT code", "energy_above_hull_meV_per_atom": 0, "magnetic_order": "none"}, "notes_on_the_results": {"notes": ["VASP then ran HSE06 on three of the defect's structures and on the perfect cell, with the atoms held. Those are the states that were stable in r²SCAN or might become so, and the hybrid hasn't tested any other charge. The valence-band top is the perfect cell's highest level, moved by r²SCAN's step from its k-point to the true top, and the gap of 0.4 eV is HSE06's by our DFT code. Spin–orbit coupling is left out, and may narrow that gap by up to a few tenths of an eV.", "As the Fermi level rises through the gap, the defect's charge goes from +1 to −1. (+1/−1) lies 0.09 eV above the valence-band top and 0.29 eV below the conduction-band bottom. It takes more than one electron at once, but there the charge 0 lies 0.08 eV higher by a hydrogen-like estimate, so near that a negative U isn't shown.", "Counting from the valence-band top, the study from r²SCAN+rVV10's energies, in the same gap, has (0/−1) shallow, about 0.013 eV from the valence-band top by a hydrogen-like model.", "At a charge of +1, it has 1 Sb at 1.81 Å. At a charge of −1, it has 1 Zn at 1.73 Å and 3 Sr at 2.42 to 2.47 Å, and one Zn atom has moved 0.8 Å towards it.", "In HSE06 some of the charge is in a band at a charge of 0, so that state is left out.", "A charge of 0 came out stable in r²SCAN, and here its energy is only an estimate, so the level that skips it may be false.", "The level (+1/−1) lies so near the valence-band top that the charge +1 may not be stable.", "In r²SCAN+rVV10 the crystal's bands meet or nearly do, so its step to the valence-band top is rough.", "The remaining notes are on the crystal's structure and ground state.", "Learned potentials relaxed some other structures of this formula and put them higher, and DFT didn't calculate them, so one may still be lower.", "The ground state's bands, in r²SCAN+rVV10, touch or overlap only slightly, and that functional can close a real gap."]}, "run_times": {"this_property": ["Our DFT code, r²SCAN single point, 2 runs (5 atoms): 6 s (75 k-points) and 9 s (847 k-points) on 4 vCPUs (AMD EPYC).", "Our DFT code, r²SCAN single point with band energies, 2 runs (5 atoms, 375 k-points): 7 s (bands at 9 k-points) and 15 s (bands at 203 k-points) on 4 vCPUs (AMD EPYC).", "Our DFT code, r²SCAN single point with band energies (5 atoms, 375 k-points, bands at 679 k-points): 8 s on 16 vCPUs (AMD EPYC).", "Our DFT code, HSE06 single point with band energies, 4 runs (5 atoms, 144 k-points): from 32 s (bands at 1 k-point) to 52 s (bands at 4 k-points) on 16 vCPUs (AMD EPYC), summing to 3.0 min.", "Our DFT code, r²SCAN single point with band energies (5 atoms, 196 k-points, bands at 4 k-points): 6 s on 4 vCPUs (AMD EPYC).", "Our DFT code, r²SCAN DFPT permittivity and Born charges with their ground state (5 atoms, 75 k-points): 2.4 min on 4 vCPUs (AMD EPYC).", "Our DFT code, r²SCAN DFPT Γ-point phonons with their ground state (5 atoms, 75 k-points): 4.7 min on 4 vCPUs (AMD EPYC).", "pydefect, finite-size charge corrections, 12 runs: 2 to 3 s each on 4 vCPUs (AMD EPYC), summing to 27 s.", "Its runs, timed or not, include those on the perfect crystal, and the semilocal search for the defect's structures."]}}